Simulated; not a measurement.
{"formula": "C6H9GdO9", "space_group": "P2_1", "property": "relaxed structure and formation energy", "method": {"name": "r²SCAN+rVV10", "program": "dft", "known_error": "On molecular and organic crystals with hydrogen in our tests, none with a Hubbard U, it put 14 formation energies 0.1 eV per atom below their measured enthalpies, and made volumes 5% too small, on average. Its competing phases and elements may have used one too. Put on one zero, their energies agreed within 0.13 meV per atom in nine of ten, but about one magnetic run in fifty ended in another state."}, "notes": ["The hull is built from a list of measured and predicted phases of these elements, in the same method. Most of those were relaxed by a learned potential and then loosely by DFT, which in a few left the potential's cell as it was.", "The formation energy leaves out zero-point energy, which matters with so much hydrogen.", "An organic compound can lie far above the hull and still keep, since its bonds change only over high barriers.", "The groups are judged by their atoms' distances, and leave out bonds to metals.", "A label such as H1 counts that element's sites, in the structure's order.", "Our list of phases has no other structure of this formula, so none was compared.", "The gap in r²SCAN+rVV10 is typically 20 to 30% too narrow, by our tests.", "r²SCAN+rVV10 can choose the wrong magnetic order, or give one to a crystal that really has none."], "caution": "Some of these results are doubtful; see the notes after them.", "values": {"formation_energy_eV_per_atom": -1.123, "energy_above_hull_meV_per_atom": 134, "cohesive_energy_eV_per_atom": 5.01, "band_gap_eV": 4.59, "gap_is_direct": false, "least_direct_gap_eV": 4.62, "density_g_per_cm3": 2.7, "volume_Å3_per_atom": 9.41, "magnetic_order": "ferromagnetic", "kind_of_order_is_decided_in_this_method": false, "net_moment_μB_per_formula_unit": 7.0, "covalent_groups_of_non_metals_per_formula_unit": {"C2H3O3": 3}, "dimensions_of_bonding": 3, "is_polar": true, "nearest_neighbours_Å": {"H–O": 0.98, "H–C": 1.09, "C–O": 1.25, "Gd–O": 2.37}, "neighbours": {"Gd": "9 O at 2.37 to 2.56 Å", "H1 and H2": "1 O at 0.99 Å, facing 1 O at 1.65 to 1.71 Å (O–H···O 167 to 168°)", "H3, H4, H5, H6, H7 and H8": "1 C at 1.09 to 1.10 Å", "H9": "1 O at 0.98 Å, facing 1 O at 1.85 Å (O–H···O 168°)", "C1, C2 and C5": "2 O at 1.25 to 1.27 Å (124 to 125° apart) and 1 C at 1.51 to 1.52 Å", "C3, C4 and C6": "2 H at 1.09 to 1.10 Å (107 to 108° apart), 1 O at 1.41 to 1.42 Å and 1 C at 1.51 to 1.52 Å (O–C–C 112°)", "O1, O2, O3, O5, O7 and O9": "1 C at 1.25 to 1.27 Å and 1 Gd at 2.37 to 2.44 Å", "O4, O6 and O8": "1 H at 0.98 to 0.99 Å, 1 C at 1.41 to 1.42 Å and 1 Gd at 2.51 to 2.56 Å"}, "lowest_mixture_of_other_formulas": [{"formula": "H2O", "space_group": "R-3", "share_of_atoms": 0.54, "formation_energy_eV_per_atom": -1.067, "structure_is_from": "the Materials Project"}, {"formula": "Gd2(CO3)3", "space_group": "I2_13", "share_of_atoms": 0.28, "formation_energy_eV_per_atom": -2.431, "structure_is_by_analogy": true}, {"formula": "C", "share_of_atoms": 0.18}], "energy_above_that_mixture_meV_per_atom": 134}, "measured": ["Measured at 150 K: a = 8.124 Å, b = 8.039 Å, c = 8.432 Å and β = 117.49° (Qiu et al., Inorganic Chemistry Frontiers, 2016; COD 4349022). The relaxed volume is 3.7% smaller. In the measured cell, the relaxed fractional coordinates put every atom but H within 0.13 Å of its measured place, and every H within 0.21 Å. A measured place of H is often rough, above all where it was found with X-rays, which hardly see H and put it too near the atom that it is bonded to. One C atom's nearest C in the measured crystal lies at 1.47 Å, and in the relaxed one those two lie 1.52 Å apart. Either the calculation or the measurement may be at fault, since published coordinates are often much less sure than the cell.", "Measured: volume 9.77 Å³/atom (150 K, diffraction)."], "structure": {"cell": {"a": 8.016, "b": 7.887, "c": 8.386, "beta": 117.45}, "sites": [["Gd", "2a", 0.1587, 0, 0.3149], ["H", "2a", 0.1314, 0.8368, 0.6175], ["H", "2a", 0.1279, 0.7131, 0.966], ["H", "2a", 0.1407, 0.0147, 0.8169], ["H", "2a", 0.2733, 0.4923, 0.6189], ["H", "2a", 0.3495, 0.5571, 0.1739], ["H", "2a", 0.3562, 0.0944, 0.8407], ["H", "2a", 0.3568, 0.4269, 0.0057], ["H", "2a", 0.43, 0.6513, 0.7511], ["H", "2a", 0.4857, 0.8227, 0.3252], ["C", "2a", 0.1154, 0.2075, 0.6301], ["C", "2a", 0.1408, 0.3632, 0.0741], ["C", "2a", 0.2152, 0.0547, 0.7418], ["C", "2a", 0.2632, 0.4942, 0.046], ["C", "2a", 0.404, 0.636, 0.4902], ["C", "2a", 0.4087, 0.5511, 0.6535], ["O", "2a", 0.0364, 0.8775, 0.0197], ["O", "2a", 0.0559, 0.2013, 0.4613], ["O", "2a", 0.0986, 0.3338, 0.7111], ["O", "2a", 0.155, 0.6126, 0.9103], ["O", "2a", 0.2204, 0.249, 0.1876], ["O", "2a", 0.2291, 0.9217, 0.6355], ["O", "2a", 0.2564, 0.7135, 0.3878], ["O", "2a", 0.4408, 0.9329, 0.2667], ["O", "2a", 0.4523, 0.1278, 0.5355]], "relaxed_in": "r²SCAN+rVV10", "before_relaxation": {"source": "a measured one from the Crystallography Open Database", "space_group": "P2_1", "cell": {"a": 8.124, "b": 8.039, "c": 8.432, "beta": 117.49}, "sites": [["Gd", "2a", 0.1584, 0, 0.3164], ["H", "2a", 0.1374, 0.8406, 0.6304], ["H", "2a", 0.138, 0.6893, 0.9663], ["H", "2a", 0.1434, 0.0174, 0.8052], ["H", "2a", 0.2962, 0.4975, 0.6213], ["H", "2a", 0.3357, 0.5365, 0.1647], ["H", "2a", 0.339, 0.0893, 0.8338], ["H", "2a", 0.3449, 0.4219, 0.0138], ["H", "2a", 0.4279, 0.6421, 0.7456], ["H", "2a", 0.4811, 0.827, 0.3098], ["C", "2a", 0.1134, 0.2111, 0.6266], ["C", "2a", 0.1382, 0.3578, 0.0721], ["C", "2a", 0.2131, 0.057, 0.7424], ["C", "2a", 0.2596, 0.4798, 0.0492], ["C", "2a", 0.4087, 0.6407, 0.4945], ["C", "2a", 0.415, 0.5565, 0.6562], ["O", "2a", 0.0411, 0.8711, 0.0259], ["O", "2a", 0.0551, 0.1998, 0.4601], ["O", "2a", 0.0928, 0.3325, 0.7056], ["O", "2a", 0.1533, 0.6055, 0.9132], ["O", "2a", 0.213, 0.2441, 0.1829], ["O", "2a", 0.2269, 0.9273, 0.6371], ["O", "2a", 0.2685, 0.7225, 0.397], ["O", "2a", 0.4353, 0.9399, 0.2633], ["O", "2a", 0.4492, 0.1291, 0.5319]]}}, "notes_on_the_results": {"notes": ["DFT reaches this structure both by itself and after a learned potential has taken the relaxation's first steps. No distortion of lower symmetry was looked for, except any that an order of spins or orbitals brings, so the crystal may be unstable against one.", "The lowest orders that were compared lie within 1 meV per magnetic atom of each other, so in this method the crystal would order only below about 10 K, if at all, unless other pairs of spins couple more strongly.", "The formation energy is relative to ferromagnetic hcp Gd, H₂ molecules, graphite and O₂ molecules.", "The relaxed crystal is itself among the listed phases, and the Materials Project or the COD lists a sample in its space group.", "The magnetic order is undecided, since the lowest states are too close to rank with confidence.", "The gap depends on the order: in r²SCAN+rVV10 and on the same k-points, another state, with opposed spins and no net moment, has a gap that is 0.06 eV wider.", "The band gap runs from the top of the valence bands at Γ in the majority spin to the bottom of the conduction bands at Γ in the other. The least direct gap within one spin lies at Γ."]}, "run_times": {"relaxation_and_ground_state": ["The learned potential PET-OMat, first guess at the structure, which DFT may not use (50 atoms): 24 s on 4 vCPUs (AMD EPYC).", "r²SCAN+rVV10 single point, 16 runs (spin-polarised): from 15 s (50 atoms, 24 k-points, light settings) to 77 s (50 atoms, 90 k-points) on 16 vCPUs (AMD EPYC), summing to 7.4 min.", "r²SCAN+rVV10 relaxation, 2 runs (50 atoms, spin-polarised, 9 steps): 43 s (16 k-points) and 55 s (3×3×3 k-mesh) on 16 vCPUs (AMD EPYC).", "r²SCAN+rVV10 single point with band energies, 2 runs (50 atoms, 90 k-points, spin-polarised): 65 s (bands at 11 k-points) and 99 s (bands at 74 k-points) on 16 vCPUs (AMD EPYC).", "Together these used 3.2 vCPU-hours."]}}